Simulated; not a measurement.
{"formula": "C4H6FN3Zn", "space_group": "I-42d", "property": "electric field gradients and quadrupole couplings", "method": {"name": "r²SCAN+rVV10", "program": "dft", "known_error": "In our tests on 74 crystals, 83 quadrupole couplings of various elements lay typically 10% from the measured ones, and within 25% four times in five, though small ones can be far off."}, "notes": ["The gradients are for atoms at rest. Vzz is the tensor's principal value of largest size. A coupling is the size of eQVzz/h, for the isotope's tabulated quadrupole moment Q (Stone, IAEA, INDC(NDS)-0833, 2021). A site's number counts its element's sites in the structure's order.", "Our tests had no ²H, and no ¹⁴N in a molecule. Where water or a CH₃, NH₃ or NH₄ group turns, a measured coupling is an average, and can be far smaller.", "The remaining notes are on the crystal's structure and ground state.", "The gap in r²SCAN+rVV10 is typically 20 to 30% too narrow, by our tests."], "caution": "Some of these results are doubtful; see the notes after them.", "values": {"sites": {"Zn": {"Vzz_1e21_V_per_m2": -3.1, "asymmetry": 0.4, "isotope": "67Zn", "quadrupole_coupling_size_MHz": 9.15, "highest_NQR_line_MHz": 2.66}, "C1": {"Vzz_1e21_V_per_m2": 1.17, "asymmetry": 0.73}, "C2": {"Vzz_1e21_V_per_m2": -1.84, "asymmetry": 0.74}, "N1": {"Vzz_1e21_V_per_m2": 3.93, "asymmetry": 0.98, "isotope": "14N", "quadrupole_coupling_size_MHz": 1.94, "highest_NQR_line_MHz": 1.93}, "N2": {"Vzz_1e21_V_per_m2": 6.78, "asymmetry": 0.69, "Vzz_axis": "at 53° to its shortest bond (to C)", "isotope": "14N", "quadrupole_coupling_size_MHz": 3.35, "highest_NQR_line_MHz": 3.09}, "H1": {"Vzz_1e21_V_per_m2": 2.82, "asymmetry": 0.03, "isotope": "2H", "quadrupole_coupling_size_MHz": 0.195, "highest_NQR_line_MHz": 0.148}, "H2": {"Vzz_1e21_V_per_m2": 2.73, "asymmetry": 0.03, "isotope": "2H", "quadrupole_coupling_size_MHz": 0.188, "highest_NQR_line_MHz": 0.143}, "H3": {"Vzz_1e21_V_per_m2": 2.83, "asymmetry": 0.03, "isotope": "2H", "quadrupole_coupling_size_MHz": 0.195, "highest_NQR_line_MHz": 0.148}, "F": {"Vzz_1e21_V_per_m2": 7.07, "asymmetry": 0.11}}}, "structure": {"cell": {"a": 13.33, "c": 6.452}, "sites": [["Zn", "8d", 0.1924, 0.25, 0.125], ["C", "16e", 0.0103, 0.1543, 0.7933], ["C", "16e", 0.0215, 0.7113, 0.2704], ["N", "8d", 0.0411, 0.25, 0.125], ["N", "16e", 0.1165, 0.7259, 0.2186], ["H", "16e", 0.0265, 0.0764, 0.8344], ["H", "16e", 0.0493, 0.6559, 0.5722], ["H", "16e", 0.0789, 0.1849, 0.7275], ["F", "8d", 0.6849, 0.25, 0.125]], "relaxed_in": "r²SCAN+rVV10", "starting_structure": "a measured one from the Crystallography Open Database"}, "ground_state": {"method": "r²SCAN+rVV10", "program": "dft", "energy_above_hull_meV_per_atom": 109, "magnetic_order": "none"}, "notes_on_the_results": {"notes": ["By Löwdin's projections, N1's p orbital along the axis of Vzz holds 1.15 electrons, and the two across it 1.47 each on average; N2's p orbital along the axis of Vzz holds 1.03 electrons, and the two across it 1.44 each on average. These counts move charge from anions to cations, so they compare only between sites with like neighbours, and to about 0.03 electron. In our tests such counts followed large changes of a gradient, but not always those of about 10%.", "Where the asymmetry is near 1, Vzz's sign and axis say little."]}, "run_times": {"this_property": ["r²SCAN+rVV10 single point with electric field gradients (60 atoms, 81 k-points): 26 s on 16 vCPUs (AMD EPYC).", "r²SCAN+rVV10 single point (60 atoms, 81 k-points): 39 s on 16 vCPUs (Intel Xeon).", "Together these used 17 vCPU-minutes."]}}